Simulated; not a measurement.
{"title": "A matched pair for the selective deposition of Ru: Ru(chd)(CO)₃, with pyridine as the inhibitor, on Cu(111) and on SiOCH", "precursor": "Ru(chd)(CO)₃ [tricarbonyl(1,3-cyclohexadiene)ruthenium]", "inhibitor": "pyridine", "co-reactant": "H₂ [hydrogen]", "series": ["Selective deposition: each precursor, after pyridine, on two surfaces. The first is bare Cu(111), and the second is methylated amorphous SiO₂ (a model of SiOCH), with 2.8 Si–CH₃ and 1.4 OH per nm²", "Selective deposition: Ru(chd)(CO)₃ [tricarbonyl(1,3-cyclohexadiene)ruthenium], after each inhibitor, on two surfaces. The first is bare Cu(111), and the second is methylated amorphous SiO₂ (a model of SiOCH), with 2.8 Si–CH₃ and 1.4 OH per nm²"], "method": "Plane-wave PAW DFT, on periodic slabs. Learned potentials quenched any glass and proposed the poses and paths, and r²SCAN+rVV10 refined the lowest, so it gives the structures, bond lengths and charges. The other functionals' energies are single points on those structures, with hybrids only where the slab has a gap. A lower pose or path may exist, and only a few sorts of first reaction were searched. On a layer those were up to three sorts at what is left of the surface, and one attack on the inhibitor.", "known_errors": "Such calculations failed our test of whether they predict a measured selectivity. A kinetic rule, which we fixed beforehand, turned their energies into a call of growth on one surface, on the other, or with no selectivity. It was right for 22 of 50 published cases (44%), where always saying “no selectivity” is right for 25. Of the 25 selective cases it got 6 and had 3 backwards, and it called 9 of the other 25 selective. Where all the functionals agreed it was right for 19 of 38. On 24 further cases it got 11, as does that same guess. This tests the slabs, the energies and that rule together, and says nothing of any one energy's accuracy. The simpler comparisons of rates that are given here weren't tested themselves, and neither they nor the methods' agreement should be read as a forecast of whether or where a film grows. Each surface is one small, ideal patch, which is taken to stay as it is. A rate is that of the most reactive site that was found, however scarce, so a face with few such sites can seem as reactive as one with many. Steps, grain boundaries, dirt, later reactions, the precursor's decomposition in the gas and the growth of nuclei are left out, so a ratio of first steps' rates isn't a film's selectivity. This method's transition states missed our check against measurements: r²SCAN+rVV10 put 18 of 19, mostly of small molecules on silicon and metals, lower against the gas than experiments do, and was off by 0.38 eV on average (76% of their mean size, or 3.7 decades in a rate at 250 °C), and rev-vdW-DF2 by 0.30 eV (59%). A second check judged r²SCAN+rVV10's mean errors by pass marks that we fixed beforehand. Its measurements are mostly of small molecules, and its desorptions mostly of weakly bound ones, near 200 K. The 55 free-energy barriers to desorption from metals were 22% off, mostly too high, which passes, but is no better than guessing one value for all (rev-vdW-DF2 was 30% off, mostly too low, and misses). Without Au and Ag r²SCAN+rVV10's error is 32%, which would miss. The 31 on bare oxides and graphite were 18% off, which passes (rev-vdW-DF2 was 29% off, and misses). The 20 prefactors of desorption were 1.5 decades off, mostly too high, which only just passes, but is no better than guessing one value for all. The 16 free-energy barriers to a first reaction on metals were 26% off, mostly too low, which misses (rev-vdW-DF2 was 26% off, mostly too low, and misses). The 14 free-energy barriers to a layer's decomposition on metals were 51% off, mostly too high, which misses, and is no better than guessing one value for all (rev-vdW-DF2 was 50% off, and misses). The worst was four times too high, in a perfect layer that left its fragments no free site, and 3 more layers gave no value. The 10 chances that a precursor reacts at a collision were 4.2 decades off, too high in 8, which misses, and is no better than guessing one value for all (rev-vdW-DF2 was 4.0 decades off, too high in 8, and misses). About half of those references are our estimates from the dose that saturates a face, whereas the calculation is for its best site. The 12 chances that H₂ or CH₄ reacts at a collision with a metal were 1.6 decades off, too high in 12, which passes (rev-vdW-DF2 was 1.0 decades off, too high in 10, and passes). The 43 full layers' densities were 27% off, which misses. On metals the outcome was right for 42 of 43 molecules that react on heating, and 18 of 27 that leave whole, which misses. Another 5 of its slowest cases hadn't ended. No rate was checked for a precursor of Mo, Ru or Hf, on a native oxide, or for any precursor on a layer. The SiOCH slab may not be in its lowest form. ", "definitions": "Energies are electronic ones, in eV, with no zero-point term. A binding energy, a top and a reaction energy count from the surface and the molecule apart, and are negative where they lie lower. A reaction's top is its highest saddle, or what stands in for one, and its products may lie higher still. Its barrier is that top above the whole molecule's bound state, as it's given. No barrier was searched between that state and the gas or a path's start, so the desorption barrier is taken as the binding's size. A reaction's values are those of the site where its path was followed, and its product may lie lower at another. A table of the fastest reaction's rates takes each method's own fastest at each temperature. But on a layer each reaction's way in from the gas was followed too, and gives the top where it's the harder step. A layer's loss counts from the intact layer, with any co-reactant apart. It's that of one of the better-held molecules, so a weaker one may go sooner, and the last ones later. A method that has no value for it is given r²SCAN+rVV10's in the fates. Those and the uptakes are a freshly dosed layer's, before any co-reactant. A star marks what is bound to the surface, and ·H a molecule or ligand that has taken up a hydrogen.", "rates": {"about": "Rates are by transition-state theory, from each named method's energies on r²SCAN+rVV10's structures, with a value for each temperature. The spread is the range of the methods' logarithms. rev-vdW-DF2 and optB88-vdW are close kin, so their agreement shows little. Gases are ideal, with their translation, rigid rotation, symmetry number and spin. Calculated vibrations are r²SCAN+rVV10's harmonic ones, of the whole molecule and of the surface's light atoms that it engages. A small imaginary one counts as real, and any under 50 cm⁻¹ is raised to that. Estimated vibrations come from a rule of ours, which turns a gas's rigid motions into soft vibrations and is fitted to calculated ones, so their prefactors are only typical ones. On 919 calculated states, most of them outside that fit, it misses the free energy's thermal part by 12% on average (about 13-fold in a rate at 280 °C), and by far more with bulky ligands, so it's shifted to match a like calculated state where there is one. For a bulky precursor that is bonded or reacting on an insulator's layer, that shift instead comes from fits of ours to how tightly its structure is held, made on about 4,000 calculated states. With each face left out in turn, they miss those states' thermal part by 5% on average (about threefold in a rate at 250 °C). They're less sure in the most crowded states, and at a top that is no saddle. On a conductor's layer the same fits are used, and are less sure, since they were made on insulators. They're corrected there by half of their mean miss on the clean face, for that precursor or else for others. Every site is taken to cover 0.2 nm², to match the calculated one, to ignore its neighbours and to trap each molecule that strikes it while it's empty. Desorption follows from that by detailed balance. “At once” marks a constant over kT/h, about 10¹³ s⁻¹, where this theory fails and no spread is given. A reaction's rate is how fast an unreacted site is converted for good, if that were its only reaction. A product can fall back until its by-product leaves, or until a further step uses it up, which is assumed to take a second. Only the time that a site spends unreacted is counted, so a rate can exceed that step's. A layer's group that leaves as a molecule counts as lost only once it's in the gas. An H atom that splits off an arriving molecule on a metal is assumed not to return. The rate includes the wait for a molecule, so it can't exceed the collisions, and methods that all reach that limit may still differ on the barrier. Tunnelling, other conformers and a weakly bound molecule's free gliding are left out, so the spread isn't the whole error. These are single steps on an ideal face, and not rates of growth.", "celsius": [150, 250, 350], "pressures_Pa": {"precursor": 10, "inhibitor": 100, "co-reactant": 100}}, "surfaces": {"Cu(111)": {"is": "bare Cu(111)", "work_function_eV": {"r²SCAN+rVV10": 4.93}}, "SiOCH": {"is": "methylated amorphous SiO₂ (a model of SiOCH), with 2.8 Si–CH₃ and 1.4 OH per nm²", "note": "This is one patch of 1.5 nm² of one glass, whose sites differ from each other and from other patches'. It has strained small rings, and hollows about 5 Å deep. Its methyls are all on top, where a real low-k film also has them inside, and often pores.", "slab's_band_edges_from_the_vacuum_eV": {"r²SCAN+rVV10": {"highest_filled": -7.73, "lowest_empty": -1.43}, "HSE06-D3(BJ)": {"highest_filled": -8.57, "lowest_empty": -1.24}}}}, "precursor_on_the_clean_surfaces": {"Cu(111)": {"cell": "0.88 nm², 64 atoms before the gas, 4×4 k-points and 540 eV", "doubts": ["Some of these results are doubtful; see the notes after them."], "whole_molecule": {"held_by": "2 bonds between its C and the face's Cu and 2 bonds between its Ru and the face's Cu", "shortest_distances_Å": {"its C to the face's Cu": 1.94, "its Ru to the face's Cu": 2.71}, "its_most_stretched_bond": "Ru–C, by 13%", "bader_charge_of_the_bound_molecule_e": -0.35, "binding_energy_eV": {"r²SCAN+rVV10": -1.17, "rev-vdW-DF2": -0.6, "optB88-vdW": -0.68, "spread": "0.57 eV (49%)"}, "vibrations": "calculated", "desorption": {"log10_prefactor_per_second_at_250_C": 18.4, "log10_rate_constant_per_second": {"r²SCAN+rVV10": [5.2, 7.7, 9.4], "rev-vdW-DF2": [11.9, "at once", "at once"], "optB88-vdW": [11.1, 12.5, "at once"], "spread": [6.7, null, null]}}}, "fastest_reaction_by_r²SCAN+rVV10_at_250_C": {"equation": "Ru(chd)(CO)₃ → Ru(CO)₃* + chd*", "doubts": ["Some of these results are doubtful; see the notes after them."], "sort": "scission of its Ru–chd bond", "lengths_at_its_top_Å": {"Ru–C, parting": 4.68}, "bader_charge_of_the_gas's_atoms_at_its_end_e": -0.45, "reaction_energy_eV": {"r²SCAN+rVV10": -1.77, "rev-vdW-DF2": -1.11, "optB88-vdW": -1.24, "spread": "0.66 eV (37%)"}, "vibrations": "calculated", "notes_on_the_results": {"doubts": ["Another proposed path, which might be lower, came to nothing in DFT.", "On its path the molecule comes near its periodic image, so the values include that contact.", "Its reaction energy is that of a lower form of the product, to which no way was calculated."]}}, "other_reactions": [{"equation": "Ru(chd)(CO)₃ → Ru(chd)(CO)₂* + CO*", "r²SCAN+rVV10": {"reaction_energy_eV": -1.77}, "notes_on_the_results": {"doubts": ["At 250 °C its product mostly falls back."]}}, {"equation": "Ru(chd)(CO)₃ → RuC₈H₇O₂* + H* + CO*, in which further bonds part too", "r²SCAN+rVV10": {"reaction_energy_eV": -1.48}, "notes_on_the_results": {"doubts": ["Bonds other than its own changed too, and the energies include that."]}}], "notes_on_the_results": {"doubts": ["The lowest pose, at -1.45 eV in r²SCAN+rVV10, has one of the molecule's own bonds open. It isn't taken as the bound molecule, as a reaction's path opens such a bond on its way. That can be easy, and a molecule that settles in that pose is held more firmly, and may face higher barriers, than is given."]}}, "SiOCH": {"cell": "1.45 nm², 109 atoms before the gas, 1×1 k-points and 540 eV", "whole_molecule": {"held_by": "1 hydrogen bond between its O and the face's H", "shortest_distances_Å": {"its O to the face's H": 2.04}, "bader_charge_of_the_bound_molecule_e": 0.01, "binding_energy_eV": {"r²SCAN+rVV10": -0.68, "rev-vdW-DF2": -0.6, "optB88-vdW": -0.85, "HSE06-D3(BJ)": -0.74, "ωB97M-V": -0.7, "spread": "0.25 eV (37%)"}, "vibrations": "calculated", "desorption": {"log10_prefactor_per_second_at_250_C": 18.3, "log10_rate_constant_per_second": {"r²SCAN+rVV10": [11.5, 12.8, "at once"], "rev-vdW-DF2": [12.5, "at once", "at once"], "optB88-vdW": [9.5, 11.2, 12.3], "HSE06-D3(BJ)": [10.8, 12.2, "at once"], "ωB97M-V": [11.3, 12.7, "at once"], "spread": [3.0, null, null]}}}, "fastest_reaction_by_r²SCAN+rVV10_at_250_C": {"equation": "Ru(chd)(CO)₃ → Ru(chd)(CO)₂* + CO", "sort": "loss of its CO to the gas", "lengths_at_its_top_Å": {"Ru–C, parting": 2.53, "Ru–O, forming": 2.67}, "reaction_energy_with_the_by_product_in_the_gas_eV": {"r²SCAN+rVV10": 1.0, "rev-vdW-DF2": 1.07, "optB88-vdW": 0.81, "HSE06-D3(BJ)": 0.91, "ωB97M-V": 0.68, "spread": "0.39 eV (39%)"}, "desorption_barrier_of_the_by_product_eV": {"r²SCAN+rVV10": 0.33, "rev-vdW-DF2": 0.33, "optB88-vdW": 0.4, "HSE06-D3(BJ)": 0.37, "ωB97M-V": 0.32, "spread": "0.08 eV (24%)"}, "vibrations": "calculated and estimated", "log10_prefactor_per_second_at_250_C": 12.9}, "other_reactions": [{"equation": "O–H* + Ru(chd)(CO)₃ → O–Ru(CO)₃(chd·H)*", "r²SCAN+rVV10": {"reaction_energy_eV": -0.48}, "notes_on_the_results": {"doubts": ["At 250 °C its product mostly falls back."]}}]}}, "inhibitor_on_the_clean_surfaces": {"Cu(111)": {"cell": "0.88 nm², 64 atoms before the gas, 4×4 k-points and 510 eV", "whole_molecule": {"held_by": "1 bond between its N and the face's Cu", "shortest_distances_Å": {"its N to the face's Cu": 2.07}, "bader_charge_of_the_bound_molecule_e": 0.04, "binding_energy_eV": {"r²SCAN+rVV10": -0.98, "rev-vdW-DF2": -0.78, "optB88-vdW": -0.84, "spread": "0.20 eV (20%)"}, "vibrations": "calculated", "desorption": {"log10_prefactor_per_second_at_250_C": 16.4, "log10_rate_constant_per_second": {"r²SCAN+rVV10": [6.1, 8.1, 9.4], "rev-vdW-DF2": [8.5, 10.0, 11.0], "optB88-vdW": [7.7, 9.4, 10.5], "spread": [2.4, 1.9, 1.6]}}}, "fastest_reaction_by_r²SCAN+rVV10_at_250_C": {"equation": "pyridine → C₅H₄N* + H*, by C–H scission", "doubts": ["Some of these results are doubtful; see the notes after them."], "sort": "scission of one of its C–H bonds", "lengths_at_its_top_Å": {"C–H, parting": 1.57}, "bader_charge_of_the_gas's_atoms_at_its_end_e": -0.69, "reaction_energy_eV": {"r²SCAN+rVV10": -0.76, "rev-vdW-DF2": -0.35, "optB88-vdW": -0.32, "spread": "0.44 eV (58%)"}, "vibrations": "calculated", "log10_prefactor_per_second_at_250_C": 12.6, "notes_on_the_results": {"doubts": ["By r²SCAN+rVV10 at 250 °C its H could return within a second, so its rate holds only if that H is carried off."]}}}, "SiOCH": {"cell": "1.45 nm², 109 atoms before the gas, 1×1 k-points and 540 eV", "whole_molecule": {"held_by": "1 hydrogen bond between its N and the face's H", "shortest_distances_Å": {"its N to the face's H": 1.63}, "bader_charge_of_the_bound_molecule_e": 0.08, "binding_energy_eV": {"r²SCAN+rVV10": -0.84, "rev-vdW-DF2": -0.81, "optB88-vdW": -0.98, "HSE06-D3(BJ)": -0.92, "ωB97M-V": -0.82, "spread": "0.17 eV (20%)"}, "vibrations": "calculated", "desorption": {"log10_prefactor_per_second_at_250_C": 16.6, "log10_rate_constant_per_second": {"r²SCAN+rVV10": [7.7, 9.4, 10.6], "rev-vdW-DF2": [8.1, 9.7, 10.8], "optB88-vdW": [6.1, 8.1, 9.4], "HSE06-D3(BJ)": [6.7, 8.6, 9.9], "ωB97M-V": [8.0, 9.6, 10.7], "spread": [2.0, 1.6, 1.4]}}}, "reactions": "None was found, of the sorts that are searched."}}, "inhibitor_layers": {"Cu(111)": {"form": "a layer of C₅H₄N from pyridine, held by N–Cu and C–Cu bonds (pyridine → C₅H₄N* + ½ H₂)", "molecules_in_the_cell": 7, "molecules_per_nm2": 4.7, "height_Å": 5.3, "bonds_to_the_face": {"C–Cu": {"for_each_molecule": 1.7, "mean_Å": 2.06}, "N–Cu": {"for_each_molecule": 1.0, "mean_Å": 2.0}}, "share_of_the_face_hidden_from_above": 0.95, "widest_opening_from_above_Å": 1.0, "widest_opening_with_one_missing_Å": 2.7, "energy_of_adding_the_first_eV": {"r²SCAN+rVV10": -0.44, "rev-vdW-DF2": -0.2, "optB88-vdW": -0.22, "spread": "0.24 eV (55%)"}, "loss_by_H₂": {"equation": "C₅H₄N* + H₂ → pyridine + H*", "reaction_energy_with_the_by_product_in_the_gas_eV": {"r²SCAN+rVV10": -0.02, "rev-vdW-DF2": -0.15, "optB88-vdW": 0.01, "spread": "0.16 eV"}, "vibrations": "calculated", "log10_rate_per_molecule_per_second": {"r²SCAN+rVV10": [-3.8, -2.4, -1.3], "rev-vdW-DF2": [-5.6, -3.7, -2.5], "optB88-vdW": [-6.6, -4.6, -3.2], "spread": [2.8, 2.2, 1.9]}, "notes_on_the_results": {"doubts": ["This is of H₂'s binding. No bound state of the whole molecule was found."]}}, "notes_on_the_results": {"doubts": ["At 200 °C, with the inhibitor at 100 Pa and what it gives off at 0.1 Pa, this layer's free energy is about 0.8 eV a cell above that of a layer of 2 molecules, by r²SCAN+rVV10 and a lone molecule's thermal terms. So it would fill only with more of the inhibitor, or less of that gas."]}}, "SiOCH": {"no_layer": "No layer was built, since by r²SCAN+rVV10 the whole molecule leaves within a second even at 100 °C, and no reaction that was found would leave a lasting product within an hour at 1 kPa and up to 400 °C."}}, "precursor_on_a_full_layer": {"Cu(111)": {"note": "These take the layer as given, though r²SCAN+rVV10 doesn't show it to stay at 350 °C.", "cell": "1.48 nm², with 178 atoms in the slab and its layer, 2×2 k-points and a cutoff of 540 eV", "not_searched": ["The clean face's reaction Ru(chd)(CO)₃ → RuC₈H₇O₂* + H* + CO*, in which further bonds part too wasn't searched here.", "The products of scission of its Ru–CO bond didn't keep their bonds as DFT relaxed them."], "whole_molecule": {"held_by": "no bond or hydrogen bond, going by distances", "shortest_distances_Å": {"its C to an inhibitor's H": 2.67}, "height_of_its_Ru_above_the_undisturbed_layer's_highest_heavy_atom_Å": 3.7, "bader_charge_of_the_bound_molecule_e": -0.02, "binding_energy_eV": {"r²SCAN+rVV10": -0.45, "rev-vdW-DF2": -0.37, "optB88-vdW": -0.57, "spread": "0.20 eV (44%)"}, "vibrations": "estimated", "desorption": {"log10_rate_constant_per_second": {"r²SCAN+rVV10": ["at once", "at once", "at once"], "rev-vdW-DF2": ["at once", "at once", "at once"], "optB88-vdW": [12.5, "at once", "at once"]}}}}}, "comparison": {"about": "These are calculated steps on ideal slabs, and no forecast of whether or where a film grows, even where the methods agree. A rule that we built on such steps called 22 of 50 published cases of selective deposition rightly (44%), where always saying “no selectivity” gets 25. What follows comes from the same states as the rates above. The precursor's uptake is how often an empty site gains it for at least a second. Where the bound molecule stays that long, every collision is assumed to count, less any that a calculated saddle before that state turns back. Otherwise it's the collisions times the chance of its likeliest reaction that leaves its central atom there. It has a range where a product can fall back or carry that atom off, or where the whole molecule, if it ignored its neighbours, would fill most sites but leaves within a second, as the further step that uses that state up takes a second or no time. Where r²SCAN+rVV10 has a by-product leave within that second, its calculated exit is the further step, and gives no range. By our own criterion the inhibitor stays where a lone molecule takes the layer's form within 100 s at 100 Pa, and then can't return to the gas within a second. A form that loses an H to a metal, or an acidic one to a bare metallic nitride's N or a metal's adsorbed O (whose hop to the metal is assumed), stays instead unless it's over 0.2 eV uphill in free energy, with that H adsorbed or gone as H₂ at 0.1 Pa, and always where we lack the H's energy. The layer is then taken to be complete, unless heat removes one of its molecules, or takes one over the top of a scission on a metal (other than a β hydrogen's), within a second, which may only thin it, and the precursor then has no rate. Nor has it where a form that wouldn't last crosses such a top, or loses one of two fragments other than H, sooner than it returns to the gas. Otherwise, where no form stays the surface is taken to be clean, though a few molecules may still break there, and where only another form does, whose layer wasn't calculated, the precursor has no rate. A layer is full by our own cut-off on what a further molecule gains, and a missing molecule's site is as it was before the inhibitor came. Further bonds, cross-links and reactions of a molecule's leftover ligands are left out, and only a few sorts of loss were searched. A form that has given off a by-product is assumed not to return, though on a hydroxylated oxide it might, by taking a neighbouring OH's proton.", "the_inhibitor's_fate": {"Cu(111)": {"note": "These leave out its decomposition, which has no calculated rate.", "r²SCAN+rVV10": ["stays but may not fill its layer", "stays only if its by-product can't return", "doesn't stay"], "rev-vdW-DF2": ["doesn't stay", "doesn't stay", "doesn't stay"], "optB88-vdW": ["doesn't stay", "doesn't stay", "doesn't stay"]}, "SiOCH": {"r²SCAN+rVV10": ["doesn't stay", "doesn't stay", "doesn't stay"], "rev-vdW-DF2": ["doesn't stay", "doesn't stay", "doesn't stay"], "optB88-vdW": ["doesn't stay", "doesn't stay", "doesn't stay"], "HSE06-D3(BJ)": ["doesn't stay", "doesn't stay", "doesn't stay"], "ωB97M-V": ["doesn't stay", "doesn't stay", "doesn't stay"]}}, "log10_of_the_precursor's_uptake_on_Cu(111)_over_that_on_SiOCH": {"without the inhibitor": {"r²SCAN+rVV10": ["14.6 to 15.6", "12.8 to 14.8", "9.5 to 13.5"], "rev-vdW-DF2": ["11.4 to 17.6", "7.3 to 15.2", "4.5 to 13.3"], "optB88-vdW": ["9.5 to 13.3", "5.8 to 12.6", "3.2 to 11.4"], "spread": [5.1, 7.0, 6.3]}}, "at_250_C": {"the inhibitor": "By r²SCAN+rVV10, on Cu(111) the inhibitor stays only if its by-product can't return, and on SiOCH it doesn't stay. On Cu(111) the layer's form lasts only if the H that it loses is carried off. On Cu(111) H₂ removes a better-held molecule of the layer in about 10^2 s (C₅H₄N* + H₂ → pyridine + H*, +0.0 eV). What that leaves can differ from the calculated gap. On Cu(111) the full layer's free energy is about 1.2 eV a cell above that of the clean face, with its by-product at 0.1 Pa, so it may not fill. On Cu(111) no rate is given for the layer's loss by heat. By rev-vdW-DF2 and optB88-vdW, on Cu(111) it doesn't stay.", "without the inhibitor": "By r²SCAN+rVV10, on Cu(111) the precursor is taken up by reacting (Ru(chd)(CO)₃ → Ru(CO)₃* + chd*), at about 10^4 s⁻¹. On SiOCH the precursor is taken up by reacting (Ru(chd)(CO)₃ → Ru(chd)(CO)₂* + CO), at under 10^-10 s⁻¹, or at about 10^-9 s⁻¹ if the product of another path (O–H* + Ru(chd)(CO)₃ → O–Ru(CO)₃(chd·H)*), which can fall back, is used up at once. Its calculated uptake is at least tenfold faster on Cu(111) by all 3 methods."}}}